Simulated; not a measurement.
{"formula": "Sc3Mn4Ge4", "space_group": "Immm", "property": "magnetic moments under pressure", "method": {"name": "r²SCAN, from cells of slightly less and more volume with the shape and atoms relaxed, at 0 K", "program": "dft", "known_error": "In our tests of r²SCAN on three strongly magnetic metals, the net moment's fall with pressure was within 12% of the measured one in two of them, but three times too small in YFe₂, and in 29 crystals whose d ln m/d ln V was 1 or more, another meta-GGA found no magnetic order in half, and typically differed by a factor of two in the rest."}, "notes": ["r²SCAN can give V, Cr or Mn moments that are too large, or that the real metal lacks, and may then make it far too soft. In one test, on ten metals in which a third or more of the atoms were of those elements and had at least 1 μB, three bulk moduli were 24 to 43% below the measured ones, and the rest within 18%.", "The remaining notes are on the crystal's structure and ground state.", "r²SCAN can give a metal moments that are too large, or that the real one lacks, and can choose the wrong order.", "r²SCAN's large moments on Mn made several metals' volumes over 5% too large in our tests."], "values": {"log_moment_slope_with_log_volume": 0.78, "hydrostatic_bulk_modulus_GPa": 91.2}, "structure": {"cell": {"a": 4.018, "b": 7.019, "c": 13.316}, "sites": [["Sc", "2a", 0, 0, 0], ["Sc", "4j", 0.5, 0, 0.3778], ["Mn", "8l", 0, 0.306, 0.3244], ["Ge", "4h", 0, 0.1891, 0.5], ["Ge", "4i", 0, 0, 0.2208]], "relaxed_in": "r²SCAN", "starting_structure": "a calculated one, made by putting other elements into a structure from the Materials Project or the Crystallography Open Database and relaxing it with the learned potential PET-OMat"}, "ground_state": {"method": "r²SCAN", "program": "dft", "energy_above_hull_meV_per_atom": 10, "magnetic_order": "antiferromagnetic"}, "notes_on_the_results": {"notes": ["With 2% less and more volume (steps of 0.02 in ln V), and the shape and atoms relaxed, in the same magnetic order, the pressure changes by +1.90 and −1.75 GPa, which is a bulk modulus of 91.2 GPa. Each 1% of volume changes a by 0.29%, b by 0.41% and c by 0.31%.", "The integral of the spin density's size, which is 1.47 μB per atom, changes by −1.59% when squeezed and by +1.52% when stretched, so d ln m/d ln V is 0.78."]}, "run_times": {"this_property": ["r²SCAN relaxation in a fixed cell, 8 runs (11 atoms, 480 k-points, spin-polarised): from 24 s (2 steps) to 2.4 min (4 steps) on 16 vCPUs, summing to 11 min."]}}